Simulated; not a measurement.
{"step": "chain-C6* → 2 CCC*", "abbreviations": {"chain-C6": "a chain of bare carbon atoms, C6"}, "face": "RuAl(100)", "about": "Part of a survey of atoms and small clusters of C, B, Si and P, some with N or O, which a precursor or co-reactant might leave in the thermal atomic layer deposition of RuAl on itself. The slab was cut from the crystal at rev-vdW-DF2's lattice (a = 2.993 Å), and is 8.8 Å thick, with its lowest 57% of atoms held and Al outermost. In rev-vdW-DF2 it had the lowest surface energy of 8 endings of 5 low-index faces that aren't polar, each in its smallest cell, at chemical potentials midway between those of the film's equilibria with its two neighbouring solids. In rev-vdW-DF2's tests of this slab with Cl, CO and an adatom, a finer k-mesh than the energies' moved an energy of adsorption by up to 0.02 eV (0.9%), a wider cell (where the site was the same) by 0.02 eV (0.9%), and more held layers by 0.02 eV (1.2%), where the percentages are of those energies' mean size.", "method": "Plane-wave PAW DFT in our DFT code. rev-vdW-DF2 made the structures and vibrations, from starts that learned potentials proposed, and r²SCAN+rVV10, optB88-vdW and RPBE are single points on those structures. optB88-vdW is close kin to rev-vdW-DF2, so their agreement shows little, and RPBE has no dispersion, so it binds large fragments too weakly. A star marks what is adsorbed. Each fragment is alone in its cell on a clean face, where a film that grows is crowded and rough. Energies are electronic, with no zero-point energy unless they say so. The slab is Al48Ru36, with its lowest 48 atoms held, in a cell of 1.07 nm² by 25 Å, with a dipole correction. Its k-mesh is 2×2 shifted for structures and 3×3 for energies, which are extrapolated from a Gaussian smearing of 0.2 eV. Each energy had a search for lower electronic states. rev-vdW-DF2's also tested for a magnet, and the other methods have spin only where it found one. Wavenumbers are with the slab held still, so by the reduced mass the stretch of a bond to one of its atoms is too low, by up to about half where that atom is much the lighter. Reactants and products are each at their lowest found, and apart, from runs that aren't among those timed here. Atoms count as bonded within 1.22 times the sum of their covalent radii plus 0.1 Å, and hollows of different stacking aren't told apart.", "search": "The learned potential PET-MAD began 18 scans and 40 guesses with the bonds half made, and refined the lowest, which it also tried at 24 other places. Another learned potential climbed from 32 copies of the lowest tops. DFT tried 2 of the lowest paths, and a lower one may exist. Moves between sites and conformers are taken to be faster than the step. One calculator jumped between all these structures, which is the likely cause of any warning on its trajectory's energy.", "known_errors": ["Against 15 barriers of small molecules on Ru, Rh, Ir and NiAl, derived from measurements (three are those of functionals that match molecular beams, one of them RPBE), the mean absolute error was 0.41 eV (46% of the mean size) in rev-vdW-DF2, 0.50 (55%) in r²SCAN+rVV10, 0.35 (39%) in optB88-vdW and 0.16 (18%) in RPBE. On average rev-vdW-DF2 put the 7 from the gas 0.56 eV (77%) too low, the 5 splittings on the surface 0.29 eV (31%) too low and the 3 recombinations 0.28 eV (22%) too high. In rev-vdW-DF2, 29 differences between them of over 0.2 eV (0.87 on average) were 58% off, and 86% had the right sign. So rev-vdW-DF2 missed our pass mark (0.2 eV and 25%, with differences under 50% off and 85% right in sign). RPBE met it. Trends between faces are barely tested. No measured case had a halogen, a precursor or a large ligand, or was on Mo or a silicide.", "No measured case had B, Si, P, a bare cluster or a C–C scission, and the error in an energy of formation grows with each atom.", "A random 162 steps were searched again on PET-MAD alone, about three times as hard and from another seed. In rev-vdW-DF2 its top was over 0.1 eV lower (about 14% of a typical barrier) in 24, and that much higher in 11. Only 10 of the lower ones were converged saddles that lead to the products, and those were at most 0.5 eV lower.", "As a test of the program alone, VASP made r²SCAN+rVV10 single points on the same structures for 1099 steps of smaller fragments without spin. Its barriers differed from our DFT code's by a mean 0.004 eV (0.6% of their mean size), and by at most 0.03."], "outcome": "The top is a saddle that was converged on DFT's forces, with a negative curvature along its mode. DFT relaxations from its two sides gave the structures before and after it. Those could stop at 0.05 eV/Å, so either may be a shelf and no true minimum.", "top_above_the_reactants_eV": {"rev-vdW-DF2": 1.73, "r²SCAN+rVV10": 1.61, "optB88-vdW": 1.92, "RPBE": 2.24, "range": "0.63 eV, 34% of their mean size (0.31 eV without RPBE)"}, "reaction_energy_eV": {"rev-vdW-DF2": 1.29, "r²SCAN+rVV10": 1.39, "optB88-vdW": 1.27, "RPBE": 1.48, "range": "0.21 eV, 15% of their mean size (0.12 eV without RPBE)", "signs": "agree"}, "rates": {"about": "By transition-state theory, at kT/h over the highest in free energy of the top and the two sides, with no tunnelling, diffusion or count of equivalent paths. Where two fragments meet, a constant is per site, and is to be multiplied by both coverages. The adsorbate's atoms vibrate harmonically on a rigid slab, with imaginary modes and those under 50 cm⁻¹ raised to that, which understates the entropy of what is loosely bound.", "°C": [200, 300, 400], "forward": {"rev-vdW-DF2_zero_point_change_to_the_top_eV": -0.07, "rev-vdW-DF2_prefactor_over_the_top_at_300_°C_per_s": "5.5e+11", "log10_rate_constant_per_s": {"rev-vdW-DF2": [-5.9, -2.9, -0.7], "r²SCAN+rVV10": [-4.6, -1.8, 0.2], "optB88-vdW": [-8.0, -4.6, -2.2], "RPBE": [-11.4, -7.4, -4.5], "range": [6.8, 5.6, 4.7], "range_without_RPBE": [3.4, 2.8, 2.4]}}, "backward": {"rev-vdW-DF2_zero_point_change_to_the_top_eV": -0.02, "rev-vdW-DF2_prefactor_over_the_top_at_300_°C_per_s": "2.2e+12", "log10_rate_constant_per_s": {"rev-vdW-DF2": [7.9, 8.7, 9.2], "r²SCAN+rVV10": [10.3, 10.6, 10.9], "optB88-vdW": [5.6, 6.8, 7.6], "RPBE": [4.4, 5.8, 6.8], "range": [5.9, 4.8, 4.1], "range_without_RPBE": [4.7, 3.8, 3.3]}}}, "in_rev-vdW-DF2": {"apart": {"chain-C6*": "C to 2 Al (×2); C to 1 Al (×2)", "CCC*": "C to 2 Al (×3)"}, "along_the_path": {"before": {"eV_against_the_top_on_the_structures_mesh": -0.86, "parting_C3–C4_Å": 1.48, "bonded": "C to 2 Al and 1 Ru (×3); C to 1 Al; C to 2 Al (×2)"}, "top": {"eV_against_the_top_on_the_structures_mesh": 0.0, "parting_C3–C4_Å": 2.27, "bonded": "C to 2 Al and 1 Ru (×3); C to 1 Al; C to 2 Al; C to 3 Al and 1 Ru"}, "after": {"eV_against_the_top_on_the_structures_mesh": -0.35, "parting_C3–C4_Å": 3.36, "bonded": "C to 2 Al and 1 Ru (×2); C to 2 Al and 2 Ru; C to 1 Al; C to 2 Al; C to 3 Al and 1 Ru"}}, "at_the_top": {"bonds_to_the_slab_Å": {"C1–Al(s)": [2.02, 2.05], "C1–Ru(s)": [2.43], "C2–Al(s)": [2.24, 2.26], "C2–Ru(s)": [2.32], "C3–Al(s)": [2.0, 2.05], "C3–Ru(s)": [2.13], "C4–Al(s)": [2.11], "C5–Al(s)": [2.27, 2.4], "C6–Al(s)": [1.98, 2.08, 2.29], "C6–Ru(s)": [2.5]}, "own_bonds_Å": {"C1–C2": 1.35, "C2–C3": 1.36, "C4–C5": 1.3, "C5–C6": 1.38}, "bader_charge_e": -4.98, "bader_charges_e": {"C1": -1.04, "C2": -0.67, "C3": -0.82, "C4": -0.39, "C5": -0.67, "C6": -1.39}, "work_function_eV": {"clean": 3.36, "with_it": 4.52}, "d_band_centre_of_the_bonded_atoms_when_clean_eV": -1.24, "largest_move_of_a_slab_atom_Å": 0.42, "wavenumbers_cm-1": "258i 209 217 301 316 330 350 361 388 447 483 514 552 584 984 1121 1547 1657", "structure_Å": "C1 0.00 0.00 1.15; C2 -0.73 -1.13 1.04; C3 -1.44 -2.26 0.75; C4 -1.41 -4.12 2.05; C5 -0.20 -4.50 1.76; C6 0.93 -4.85 1.07; Ru(s) -0.40 -0.55 -1.19; Al(s) -0.78 1.60 0.14; Al(s) 1.74 -0.12 0.13; Al(s) -2.71 -0.83 0.03; Al(s) 0.34 -2.88 0.08; Ru(s) -2.00 -2.98 -1.17; Al(s) -1.73 -5.11 0.20; Ru(s) 0.46 -4.73 -1.38; Al(s) 0.90 -6.69 0.10; Al(s) 2.58 -4.35 0.10"}}, "run_times": ["a search for a fragment's poses with the learned potential PET-MAD (90 atoms): 709 s on 16 vCPUs (Intel Xeon).", "a search for a step's saddles with the learned potential PET-MAD (90 atoms): 1,980 s on 16 vCPUs (Intel Xeon).", "rev-vdW-DF2 search for a saddle and its ends in our DFT code, with the learned potential PET-MAD choosing the steps (90 atoms): 676 s on 16 vCPUs (AMD EPYC).", "rev-vdW-DF2 relaxation of a slab in our DFT code (84 atoms): 28 s on 16 vCPUs (AMD EPYC).", "rev-vdW-DF2 single point on a slab in our DFT code, with a search for lower electronic states, 3 runs (84 to 90 atoms): 19 to 275 s each on 16 vCPUs (AMD EPYC, Intel Xeon).", "r²SCAN+rVV10 single point on a slab in our DFT code, with a search for lower electronic states, 2 runs (84 to 90 atoms): 89 to 526 s each on 16 vCPUs (AMD EPYC, Intel Xeon).", "optB88-vdW single point on a slab in our DFT code, with a search for lower electronic states, 2 runs (84 to 90 atoms): 42 to 61 s each on 16 vCPUs (AMD EPYC).", "RPBE single point on a slab in our DFT code, with a search for lower electronic states, 2 runs (84 to 90 atoms): 21 to 39 s each on 16 vCPUs (AMD EPYC).", "searches for saddles and their ends with a learned potential, and not DFT (90 atoms): 21 s on one shared H100.", "rev-vdW-DF2 force constants of an adsorbate by finite differences in our DFT code (90 atoms): 607 s on 16 vCPUs (Intel Xeon)."]}